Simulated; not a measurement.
{"formula": "Tl2BeGeTe4", "space_group": "I-42m", "property": "band gap", "method": {"name": "HSE06, without phonons or spin–orbit coupling, but for the values that name the coupling", "program": "dft", "known_error": "In our tests on 56 compounds of Tl, Pb or Bi, HSE06 without spin–orbit coupling missed the measured gap by 0.5 eV on average, and was usually too wide."}, "notes": ["HSE06's band edges were sought on its k-mesh, at points where the ground state's bands lie at or near their edges, and where its own levels pointed to a narrower gap. So a place that symmetry doesn't fix is usually taken from those bands, and is only rough.", "The change that spin–orbit coupling makes to the gap is from HSE06 made self-consistent with it.", "In our tests on 16 gaps under 4 eV, HSE06 with the coupling was 0.2 eV narrower than measured on average, and it can be 1 eV narrower in an ionic crystal.", "Coordinates of k are in the reciprocal axes of the conventional cell."], "values": {"band_gap_eV": 0.79, "gap_type": "direct", "valence_top_at": "near k = (1, 0, 0.15)", "conduction_bottom_at": "near k = (1, 0, 0.15)", "least_direct_gap_eV": 0.79, "band_gap_with_spin_orbit_eV": 0.58, "gap_type_with_spin_orbit": "indirect", "least_direct_gap_with_spin_orbit_eV": 0.61}, "structure": {"cell": {"a": 8.439, "c": 6.625}, "sites": [["Tl", "4c", 0, 0.5, 0], ["Be", "2a", 0, 0, 0], ["Ge", "2b", 0, 0, 0.5], ["Te", "8i", 0.1627, 0.1627, 0.2383]], "relaxed_in": "r²SCAN+rVV10", "starting_structure": "a calculated one, made by putting other elements into a structure from the Materials Project or the Crystallography Open Database and relaxing it with the learned potential PET-OMat"}, "ground_state": {"method": "r²SCAN+rVV10", "program": "dft", "energy_above_hull_meV_per_atom": 19, "band_gap_eV": 0.62, "band_gap_with_spin_orbit_eV": 0.45, "magnetic_order": "none"}, "notes_on_the_results": {"notes": ["The conduction bands are as low at the zone-boundary point k = (1, 0, 0), to within 0.01 eV.", "The coupling changes the ground state's gap by at most a third, and on average narrows its direct gaps by under a third of the least one, so the bands are taken not to be inverted by it."]}, "run_times": {"this_property": ["HSE06 single point with band energies (8 atoms, 4×4×4 k-mesh, bands at 4 k-points): 32 s on 16 vCPUs (Intel Xeon).", "HSE06+SOC single point with band energies (8 atoms, 4×4×4 k-mesh, bands at 4 k-points): 3.1 min on 32 vCPUs (Intel Xeon).", "Together these used 1.8 vCPU-hours."]}}